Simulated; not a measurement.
{"formula": "Mg3ZnS4", "space_group": "P-43m", "property": "phonon spectrum", "method": {"name": "harmonic phonons by finite displacements in r²SCAN", "program": "The DFT code for the forces and phonopy 4.13 for the interpolation, with our own scripts for the force constants and sums", "known_error": "In our tests of r²SCAN on insulators without moments, the highest optical frequency at Γ, without any longitudinal shift, was typically 1.3% from the measured one (91 crystals) and the entropy at 298 K 1.2% (62), with nine in ten within about 6 and 4%, but one soft polar mode was 30% too low."}, "notes": ["The force constants are from frozen waves at 10 distinct wavevectors, on a superlattice that is at least 22 Å across.", "The LO–TO splitting is from Born charges and ε∞ found by perturbation theory with r²SCAN.", "The optical frequencies at Γ are without the shift of the longitudinal modes.", "The sums over the modes are given whether or not the crystal survives to each temperature, and leave out anharmonicity and thermal expansion.", "An instability between the calculated wavevectors could be missed, as could a weak one to a uniform strain.", "The Debye temperature is that of a Debye spectrum with the same mean frequency, and can lie far from the usual one, which rests on the sound waves.", "The dispersion's lines are in the reciprocal axes of the conventional cell, and run from Γ up to the wave that doubles the primitive cell. A point with * is interpolated, which is least sure for the lowest branches, and can make a real mode imaginary. At ζ = 0 the longitudinal modes have their shift for that direction.", "The remaining notes are on the crystal's structure and ground state.", "The gap in r²SCAN is typically 20 to 30% too narrow, by our tests."], "structure": {"cell": {"a": 5.594}, "sites": [["Mg", "3c", 0, 0.5, 0.5], ["Zn", "1a", 0, 0, 0], ["S", "4e", 0.2437, 0.2437, 0.2437]], "relaxed_in": "r²SCAN", "starting_structure": "a calculated one from the Alexandria database"}, "values": {"has_imaginary_modes": false, "highest_frequency_cm-1": 423, "optical_frequencies_at_gamma_cm-1": [110, 110, 110, 128, 128, 128, 257, 257, 257, 296, 296, 302, 342, 342, 342, 342, 342, 342, 345, 345, 345], "highest_longitudinal_frequency_at_gamma_cm-1": 423, "frequencies_at_zone_boundary_cm-1": {"R": [73, 73, 73, 86, 86, 86, 92, 92, 236, 236, 236, 287, 296, 296, 296, 339, 339, 342, 342, 342, 345, 345, 345, 354], "X": [80, 80, 103, 103, 112, 153, 156, 156, 170, 181, 247, 247, 275, 282, 305, 321, 321, 341, 341, 346, 346, 354, 379, 414], "M": [81, 81, 97, 97, 109, 150, 150, 160, 205, 205, 220, 230, 272, 272, 300, 336, 342, 344, 344, 347, 350, 366, 366, 370]}, "dispersion_cm-1": {"(ζ, 0, 0)": {"ζ = 0": [0, 0, 0, 110, 110, 110, 128, 128, 128, 257, 257, 267, 296, 296, 302, 341, 341, 342, 342, 342, 343, 345, 345, 423], "ζ = 1/8*": [27, 27, 42, 111, 111, 113, 130, 130, 132, 256, 256, 261, 291, 293, 302, 338, 338, 342, 342, 344, 345, 345, 351, 422], "ζ = 1/4": [52, 52, 81, 111, 111, 121, 139, 139, 141, 240, 253, 253, 285, 285, 303, 331, 331, 342, 342, 346, 346, 349, 364, 419], "ζ = 3/8*": [71, 71, 106, 107, 107, 141, 150, 151, 151, 210, 249, 249, 278, 282, 305, 324, 324, 341, 341, 346, 346, 352, 375, 416], "ζ = 1/2": [80, 80, 103, 103, 112, 153, 156, 156, 170, 181, 247, 247, 275, 282, 305, 321, 321, 341, 341, 346, 346, 354, 379, 414]}, "(ζ, ζ, 0)": {"ζ = 0": [0, 0, 0, 110, 110, 110, 128, 128, 128, 257, 257, 267, 296, 296, 302, 341, 341, 342, 342, 342, 343, 345, 345, 423], "ζ = 1/8*": [24, 42, 64, 110, 114, 116, 128, 132, 140, 252, 255, 260, 284, 290, 302, 338, 341, 341, 342, 344, 344, 350, 352, 419], "ζ = 1/4": [48, 74, 101, 109, 123, 126, 137, 140, 165, 229, 240, 250, 275, 283, 302, 329, 339, 342, 342, 346, 347, 358, 359, 408], "ζ = 3/8*": [69, 91, 100, 104, 111, 136, 147, 165, 184, 210, 225, 239, 272, 277, 301, 333, 337, 342, 345, 345, 349, 361, 364, 389], "ζ = 1/2": [81, 81, 97, 97, 109, 150, 150, 160, 205, 205, 220, 230, 272, 272, 300, 336, 342, 344, 344, 347, 350, 366, 366, 370]}, "(ζ, ζ, ζ)": {"ζ = 0": [0, 0, 0, 110, 110, 110, 128, 128, 128, 257, 257, 267, 296, 296, 302, 341, 341, 342, 342, 342, 343, 345, 345, 423], "ζ = 1/8*": [35, 35, 83, 110, 110, 124, 125, 141, 141, 250, 250, 260, 283, 283, 302, 341, 341, 342, 342, 342, 344, 351, 351, 417], "ζ = 1/4": [60, 60, 104, 104, 112, 113, 153, 153, 175, 228, 228, 249, 279, 279, 302, 340, 340, 342, 343, 343, 345, 355, 355, 398], "ζ = 3/8*": [73, 73, 93, 93, 93, 95, 117, 117, 225, 231, 231, 262, 288, 288, 298, 340, 340, 342, 344, 344, 348, 349, 349, 371], "ζ = 1/2": [73, 73, 73, 86, 86, 86, 92, 92, 236, 236, 236, 287, 296, 296, 296, 339, 339, 342, 342, 342, 345, 345, 345, 354]}}, "density_of_states": {"bin_width_cm-1": 25, "percent_of_modes": [0, 1, 4, 8, 11, 7, 4, 2, 3, 8, 3, 8, 4, 25, 8, 2, 2]}, "mean_frequency_cm-1": 240, "mean_frequency_by_element_cm-1": {"Mg": 264, "Zn": 141, "S": 247}, "debye_temperature_of_the_mean_frequency_K": 461, "widest_gap_cm-1": 16, "branch_groups": [{"branches": 15, "range_cm-1": [0, 305], "kinetic_energy_percent": {"S": 54, "Mg": 26, "Zn": 20}}, {"branches": 9, "range_cm-1": [321, 423], "kinetic_energy_percent": {"Mg": 57, "S": 43}}], "zero_point_energy_meV_per_atom": 44.7, "vibrational_free_energy_meV_per_atom": {"50 K": 44, "100 K": 42, "200 K": 29, "298 K": 6, "600 K": -104, "1000 K": -308}, "vibrational_entropy_J_per_K_mol_atoms": {"50 K": 2.1, "100 K": 7.3, "200 K": 17.9, "298 K": 26.2, "600 K": 42.4, "1000 K": 54.9}, "isochoric_heat_capacity_J_per_K_mol_atoms": {"50 K": 4.5, "100 K": 11.1, "200 K": 19.1, "298 K": 22.0, "600 K": 24.1, "1000 K": 24.6}, "isochoric_specific_heat_at_298_K_J_per_g_K": 0.659, "mean_on_site_force_constant_N_per_m": {"Mg": 116, "Zn": 100, "S": 134}, "rms_displacement_along_one_axis_at_298_K_Å": {"Mg": 0.109, "Zn": 0.11, "S": 0.101}, "rms_displacement_along_one_axis_at_0_K_Å": {"Mg": 0.059, "Zn": 0.049, "S": 0.053}}, "ground_state": {"method": "r²SCAN", "program": "dft", "energy_above_hull_meV_per_atom": 35, "magnetic_order": "none"}, "notes_on_the_results": {"notes": ["The zone's boundary is listed only where a wave doubles the cell. The softest mode there has 60% of its kinetic energy on Zn and 31% on S. Zn moves furthest."]}, "run_times": {"this_property": ["r²SCAN single point, 15 runs: from 9 s (8 atoms, 4×4×4 k-mesh) to 24 s (16 atoms, 32 k-points) on 4 vCPUs (AMD EPYC), summing to 4.1 min.", "r²SCAN single point, 35 runs (32 atoms, 16 k-points): 9 to 19 s each on 16 vCPUs (AMD EPYC), summing to 7.7 min.", "r²SCAN DFPT permittivity and Born charges with their ground state (8 atoms, 54 k-points, further k-points of its own for the field's response): 15 s on 4 vCPUs (AMD EPYC).", "phonopy, phonon spectrum and thermal properties from given force constants (8 atoms): 2 s on 4 vCPUs (Intel Xeon).", "phonopy, phonon density of states from given force constants (8 atoms): 2 s on 4 vCPUs (Intel Xeon).", "phonopy, phonon dispersion from given force constants (8 atoms): 2 s on 4 vCPUs (Intel Xeon).", "Together these used 2.3 vCPU-hours."]}}